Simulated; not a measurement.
{"formula": "RaAg6Se4", "space_group": "I4/mmm", "property": "relaxed structure and formation energy", "method": {"name": "r²SCAN", "program": "dft", "known_error": "On compounds other than oxides and halides in our tests, it missed measured formation enthalpies by 0.06 eV per atom and volumes by 1.6% on average."}, "notes": ["A learned potential took the relaxation's first steps, and DFT finished it. No distortion of lower symmetry was looked for, except any that an order of spins or orbitals brings, so the crystal may be unstable against one.", "The values with spin–orbit coupling rest on a further run, with no atom moved. All the others leave it out.", "The hull is built from a list of measured and predicted phases of these elements, in the same method. Most of those were relaxed by a learned potential and then loosely by DFT, which in a few left the potential's cell as it was.", "In our tests the cohesive energies of 22 transition metals missed by 0.4 eV per atom on average, and a compound carries its elements' errors in proportion.", "A label such as Ag1 counts that element's sites, in the structure's order.", "The formation energy is relative to fcc Ag, bcc Ra and trigonal Se.", "Our list of phases has no other structure of this formula, so none was compared.", "Nearly all the compounds of Ra from which the hull is built are copies of like elements' compounds, so a missing competing phase is likelier than usual.", "Radium has no stable isotope, so this crystal is radioactive.", "r²SCAN puts Cu's and Ag's filled d levels too high, so such a compound's gap is typically 0.6 to 1.1 eV too narrow, and can close."], "caution": "Some of these results are doubtful; see the notes after them.", "structure": {"cell": {"a": 4.306, "c": 28.146}, "sites": [["Ag", "4d", 0, 0.5, 0.25], ["Ag", "8g", 0, 0.5, 0.1256], ["Ra", "2a", 0, 0, 0], ["Se", "4e", 0, 0, 0.1882], ["Se", "4e", 0, 0, 0.436]], "relaxed_in": "r²SCAN", "before_relaxation": {"source": "a guess, made by putting other elements into another crystal's structure, with its cell estimated from like compounds, by learned potentials and a fit to DFT's volumes", "space_group": "I4/mmm", "cell": {"a": 4.313, "c": 28.64}, "sites": [["Ag", "4d", 0, 0.5, 0.25], ["Ag", "8g", 0, 0.5, 0.1247], ["Ra", "2a", 0, 0, 0], ["Se", "4e", 0, 0, 0.1876], ["Se", "4e", 0, 0, 0.4362]]}}, "values": {"formation_energy_eV_per_atom": -0.5, "energy_above_hull_meV_per_atom": 34, "cohesive_energy_eV_per_atom": 3.12, "band_gap_eV": 0.0, "states_at_fermi_level_per_eV_per_atom": 0.011, "unenhanced_sommerfeld_coefficient_mJ_per_K2_per_mol_of_atoms": 0.03, "density_g_per_cm3": 7.57, "volume_Å3_per_atom": 23.72, "magnetic_order": "none", "formation_energy_with_spin_orbit_eV_per_atom": -0.497, "band_gap_with_spin_orbit_eV": 0.0, "states_at_fermi_level_with_spin_orbit_per_eV_per_atom": 0.0, "dimensions_of_bonding": 3, "is_polar": false, "nearest_neighbours_Å": {"Ag–Se": 2.76, "Ra–Se": 3.54}, "neighbours": {"Ag1": "4 Se at 2.77 Å and 6 Ag (4 at 3.04 and 2 at 3.50 Å) [AgSe₄ tetrahedron, angles 102 to 113°]", "Ag2": "4 Se (2 at 2.76 and 2 at 2.78 Å) and 5 Ag (4 at 3.04 and 1 at 3.50 Å) [AgSe₄ tetrahedron, angles 101 to 113°]", "Ra": "8 Se at 3.54 Å [RaSe₈ cube]", "Se1": "8 Ag (4 at 2.77 and 4 at 2.78 Å)", "Se2": "4 Ag at 2.76 Å and 4 Ra at 3.54 Å"}, "lowest_mixture_of_other_formulas": [{"formula": "Ag2Se", "space_group": "P2_12_12_1", "share_of_atoms": 0.545, "formation_energy_eV_per_atom": -0.132, "structure_is_from": "the Materials Project"}, {"formula": "RaAg2Se2", "space_group": "Pnma", "share_of_atoms": 0.455, "formation_energy_eV_per_atom": -1.015, "structure_is_by_analogy": true}], "energy_above_that_mixture_meV_per_atom": 34}, "notes_on_the_results": {"notes": ["The states at the Fermi level are averaged over about 0.1 eV. The mesh of k-points doesn't resolve so few, so they and the Sommerfeld coefficient are only rough.", "Through its 4 Se, Ag1 shares edges with 6 Ag, and corners with 16 Ag (Ag–Se–Ag 102 to 180°). Through its 4 Se, Ag2 shares edges with 5 Ag and 2 Ra, and corners with 10 Ag (Ag–Se–Ag 101 to 180°) and 4 Ra. Through its 8 Se, Ra shares faces with 4 Ra, edges with 8 Ag and 4 Ra, and corners with 16 Ag.", "The relaxed crystal is itself among the listed phases, one built by analogy with a form of BaAg₆Se₄.", "No lower state came from starting with parallel spins.", "Any gap is under 0.05 eV, as the valence and conduction bands touch or nearly do.", "With spin–orbit coupling it has no gap, as the valence and conduction bands touch. Without it there is none, as they touch."]}, "run_times": {"relaxation_and_ground_state": ["The learned potential PET-MAD, first guess at the structure, which DFT may not use (11 atoms): 9 s on 4 vCPUs (Intel Xeon).", "r²SCAN single point, 5 runs (11 atoms): from 24 s (128 k-points, light settings) to 1.8 min (128 k-points, spin-polarised, light settings) on 4 vCPUs (Intel Xeon), summing to 5.5 min.", "r²SCAN relaxation (11 atoms, 144 k-points, 6 steps): 54 s on 16 vCPUs (Intel Xeon).", "r²SCAN single point with band energies, 2 runs (11 atoms, 243 k-points): 37 s (bands at 127 k-points) and 54 s (bands at 292 k-points) on 16 vCPUs (Intel Xeon).", "r²SCAN single point with band energies (11 atoms, 243 k-points, bands at 11 k-points): 42 s on 4 vCPUs (Intel Xeon).", "r²SCAN single point with density of states (11 atoms, 81 k-points, 648-point k-mesh for the density of states): 90 s on 4 vCPUs (Intel Xeon).", "r²SCAN+SOC single point with density of states (11 atoms, 81 k-points, 648-point k-mesh for the density of states): 4.2 min on 16 vCPUs (Intel Xeon).", "r²SCAN+SOC single point with band energies (11 atoms, 81 k-points, bands at 9 k-points): 62 s on 16 vCPUs (Intel Xeon).", "Together these used 2.6 vCPU-hours."]}}